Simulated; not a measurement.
{"formula": "Bi2AuF12", "space_group": "P-1", "property": "band gap and magnetic moments under pressure", "method": {"name": "r²SCAN+rVV10, from cells of slightly less and more volume with the shape and atoms relaxed, at 0 K", "program": "dft", "known_error": "In our tests of r²SCAN on nine mostly stiff crystals without moments, the gap's dE/d ln V was on average 1.0 eV from the measured one and its dE/dP 7 meV per GPa, though a soft crystal's error per GPa can be many times that, and those tests say nothing of a magnet's slopes."}, "notes": ["Its molecules, chains or layers are only weakly bound to one another, so the modulus, and any slope per GPa, is rough.", "The slopes leave out spin–orbit coupling, which can change them.", "The remaining notes are on the crystal's structure and ground state.", "Without a U, the gap in r²SCAN+rVV10 of a compound with moments on an open d shell can be several times too narrow.", "With spin–orbit coupling a gap in r²SCAN+rVV10 is usually too narrow, so it needn't be nearer the real one than the gap without.", "r²SCAN+rVV10 can choose the wrong magnetic order, or give one to a crystal that really has none."], "caution": "Some of these results are doubtful; see the notes after them.", "structure": {"cell": {"a": 5.03, "b": 5.35, "c": 8.632, "alpha": 79.04, "beta": 90.68, "gamma": 72.26}, "sites": [["Bi", "2i", 0.2401, 0.5388, 0.7165], ["Au", "1a", 0, 0, 0], ["F", "2i", 0.1764, 0.3076, 0.933], ["F", "2i", 0.1412, 0.2727, 0.6159], ["F", "2i", 0.1502, 0.2304, 0.2805], ["F", "2i", 0.3148, 0.7701, 0.875], ["F", "2i", 0.3471, 0.7597, 0.5339], ["F", "2i", 0.3637, 0.6853, 0.2197]], "relaxed_in": "r²SCAN+rVV10", "starting_structure": "a guess, made by putting other elements into another crystal's structure, and relaxing or resizing it with learned potentials"}, "values": {"gap_slope_with_pressure_meV_per_GPa": -58.8, "gap_slope_with_log_volume_eV": 1.09, "least_direct_gap_slope_with_log_volume_eV": 0.89, "log_moment_slope_with_log_volume": -0.2, "hydrostatic_bulk_modulus_GPa": 18.6}, "ground_state": {"method": "r²SCAN+rVV10", "program": "dft", "energy_above_hull_meV_per_atom": 78, "band_gap_eV": 0.99, "band_gap_with_spin_orbit_eV": 0.84, "magnetic_order": "antiferromagnetic"}, "notes_on_the_results": {"notes": ["With 2% less and more volume (steps of 0.02 in ln V), and the shape and atoms relaxed, in the same magnetic order, the pressure changes by +0.39 and −0.35 GPa, which is a bulk modulus of 18.6 GPa. Each 1% of volume changes a by 0.43%, b by 0.61% and c by 0.28%, and the angles too.", "The r²SCAN+rVV10 gap changes by −21 meV when squeezed and by +22 meV when stretched, so dE/d ln V is 1.09 eV and dE/dP is −58.8 meV per GPa.", "The least direct gap changes by −18 meV when squeezed and by +18 meV when stretched, so its dE/d ln V is 0.89 eV and its dE/dP is −48.1 meV per GPa.", "The integral of the spin density's size, which is 0.07 μB per atom, changes by +0.37% when squeezed and by −0.43% when stretched, so d ln m/d ln V is −0.20.", "A slope of under 1 eV in the volume is within the method's error, so even its sign is unsure.", "The remaining notes are on the crystal's structure and ground state.", "The ground state's band edges weren't searched for again with spin–orbit coupling, so its gap with that may be too wide."]}, "run_times": {"this_property": ["r²SCAN+rVV10 relaxation in a fixed cell, 11 runs (30 atoms, 96 k-points, spin-polarised): from 39 s (4 steps) to 1.9 min (6 steps) on 16 vCPUs, summing to 13 min.", "r²SCAN+rVV10 single point with band energies, 3 runs (30 atoms, 96 k-points, bands at 80 k-points, spin-polarised): 38 to 56 s each on 16 vCPUs (AMD EPYC), summing to 2.2 min.", "Together these used 4.0 vCPU-hours."]}}